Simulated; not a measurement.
{"step": "CH3OH* + F* → CH3O* + HF*", "covered_by": "F*, 12 in the cell, or 10.7 a nm²", "face": "Mo(110)", "about": "Part of a network of reactions for the thermal atomic layer deposition of Mo on itself. The slab was cut from the crystal at rev-vdW-DF2's lattice (a = 3.149 Å), and is 6.7 Å thick, with its lowest 50% of atoms held. In rev-vdW-DF2's tests of this slab with Cl, CO and an adatom, a finer k-mesh than the energies' moved an energy of adsorption by up to 0.03 eV (1.5%), a wider cell (where the site was the same) by 0.02 eV (0.8%), and more held layers by 0.02 eV (0.9%), where the percentages are of those energies' mean size. ", "method": "Plane-wave PAW DFT in our DFT code. rev-vdW-DF2 made the structures and vibrations, from starts that learned potentials proposed, and r²SCAN+rVV10, optB88-vdW and RPBE are single points on those structures. optB88-vdW is close kin to rev-vdW-DF2, so their agreement shows little. RPBE has no dispersion, so it binds large fragments too weakly, to the slab and to each other. A star marks what is adsorbed. Energies are electronic, with no zero-point energy unless they say so. PET-MAD ran with D3 dispersion. The slab is Mo64, with its lowest 32 atoms held, in a cell of 1.12 nm² by 25 Å, with a dipole correction. Its k-mesh is 2×2 shifted for structures and 3×3 for energies, which are extrapolated from a Gaussian smearing of 0.2 eV. Each energy had a search for lower electronic states. rev-vdW-DF2's also tested for a magnet, and the other methods have spin only where it found one. In a bond or a structure the slab's atoms are marked (s) and the layer's (l), and z is from the slab's highest atom under the layer alone. Atoms count as bonded within 1.22 times the sum of their covalent radii plus 0.1 Å, and hollows of different stacking aren't told apart. Wavenumbers are with the slab held still, so by the reduced mass the stretch of a bond to one of its atoms is too low, by up to about half where that atom is much the lighter. The layer is held still too, so the stretch of a heavy atom's bond to one of its light atoms can be several times too low. The layer's copies are spectators, and whatever the equation names is added to them. Every structure has that same count, which stay whole on the slab but are arranged anew, and its energy is taken against the layer alone, as its own search arranged it, which needn't be the lowest way. What is added can squeeze the spectators into the rest of a small cell, which can cost more than on a wide face at this coverage. Only a metal atom that is added, bare or in a complex, may bond to spectators, and not if one of its ligands is their like. Any other bond to one counts as another species, and so as another step. Whether such a layer would form, or last at a process's temperature, isn't tested here. Each reactant and product is at its lowest found, in a cell of its own with the whole layer.", "the_layer_alone_in_rev-vdW-DF2": {"copies_by_their_bonds": {"F to 3 Mo": 8, "F to 2 Mo": 4}}, "search": "The learned potential PET-MAD began 18 scans and 40 guesses with the bonds half made, tried tops in 64 further arrangements of the spectators, and refined the lowest. DFT tried 3 of its lowest paths, and a lower one may exist. Moves between sites, of the spectators too, are taken to be faster than the step.", "known_errors": ["Against 15 barriers of small molecules on Ru, Rh, Ir and NiAl, derived from measurements (three are those of functionals that match molecular beams, one of them RPBE), the mean absolute error was 0.41 eV (46% of the mean size) in rev-vdW-DF2, 0.50 (55%) in r²SCAN+rVV10, 0.35 (39%) in optB88-vdW and 0.16 (18%) in RPBE. On average rev-vdW-DF2 put the 7 from the gas 0.56 eV (77%) too low, the 5 splittings on the surface 0.29 eV (31%) too low and the 3 recombinations 0.28 eV (22%) too high. In rev-vdW-DF2, 29 differences between them of over 0.2 eV (0.87 on average) were 58% off, and 86% had the right sign. So rev-vdW-DF2 missed our pass mark (0.2 eV and 25%, with differences under 50% off and 85% right in sign). RPBE met it. Trends between faces are barely tested. No measured case had a halogen, a precursor or a large ligand, or was on Mo or a silicide.", "That check is of clean faces. Among spectators only two values were checked, water's binding among O on Ru and CO's barrier to burning among O on Rh (with 0.44 of a layer, against the measured 0.5), and the mean absolute error was 0.18 eV (20% of the mean size) in rev-vdW-DF2, 0.33 (37%) in r²SCAN+rVV10, 0.18 (21%) in optB88-vdW and 0.27 (30%) in RPBE. These are too few for a pass.", "A lower arrangement may exist. A fragment that is no step's reactant has seldom had such a start.", "Of 161 random states and tops on covered faces, a search twice as long from another seed found one lower by over 0.1 eV for 29 (18%), by 1.12 eV at most, and only a higher one for 25. It found one for 1 of the 2 that had none.", "In 14 random cases with no spin in the narrower cells, VASP's r²SCAN+rVV10 gave the saddles' heights over their two ends within 0.008 eV of this program's on average (1.0% of their mean size), and 0.04 eV at worst."], "outcome": "The top is a saddle that was converged on DFT's forces, with a negative curvature along its mode. DFT relaxations from its two sides gave the structures before and after it. Those could stop at 0.05 eV/Å, so either may be a shelf and no true minimum.", "top_above_the_reactants_eV": {"covered": {"rev-vdW-DF2": 0.31, "r²SCAN+rVV10": 0.61, "optB88-vdW": 0.33, "RPBE": -0.02, "range": "0.63 eV, 198% of their mean size (0.30 eV without RPBE)"}, "clean": {"rev-vdW-DF2": 0.43, "r²SCAN+rVV10": 0.49, "optB88-vdW": 0.45, "RPBE": 0.52}}, "top_above_the_products_eV": {"covered": {"rev-vdW-DF2": 0.4, "r²SCAN+rVV10": 0.5, "optB88-vdW": 0.38, "RPBE": 0.2, "range": "0.30 eV, 81% of their mean size (0.12 eV without RPBE)"}, "clean": {"rev-vdW-DF2": 0.32, "r²SCAN+rVV10": 0.31, "optB88-vdW": 0.3, "RPBE": 0.34}}, "reaction_energy_eV": {"covered": {"rev-vdW-DF2": -0.08, "r²SCAN+rVV10": 0.11, "optB88-vdW": -0.05, "RPBE": -0.21, "range": "0.32 eV, 284% of their mean size (0.19 eV without RPBE)", "signs": "differ"}, "clean": {"rev-vdW-DF2": 0.11, "r²SCAN+rVV10": 0.18, "optB88-vdW": 0.15, "RPBE": 0.17}}, "rise_of_the_top_from_the_clean_face_eV": {"r²SCAN+rVV10": -0.02, "optB88-vdW": -0.13, "RPBE": -0.05, "signs": "too near zero to tell"}, "rates": {"about": "By transition-state theory, at kT/h over the highest in free energy of the top and the two sides, with no tunnelling, diffusion or count of equivalent paths. Where two fragments meet, a constant is per site, and is to be multiplied by both coverages. The adsorbate's atoms vibrate harmonically on a rigid slab, with imaginary modes and those under 50 cm⁻¹ raised to that, which understates the entropy of what is loosely bound. They leave out the layer's own vibrations and the entropy of its arrangements.", "°C": [200, 300, 400], "forward": {"rev-vdW-DF2_zero_point_change_to_the_top_eV": -0.08, "rev-vdW-DF2_prefactor_over_the_top_at_300_°C_per_s": "1.3e+13", "log10_rate_constant_per_s": {"rev-vdW-DF2": [10.6, 11.1, 11.5], "r²SCAN+rVV10": [7.4, 8.5, 9.2], "optB88-vdW": [10.4, 10.9, 11.3], "RPBE": [13.0, 13.1, 13.1], "range": [5.6, 4.6, 3.9], "range_without_RPBE": [3.2, 2.6, 2.3]}}, "backward": {"rev-vdW-DF2_zero_point_change_to_the_top_eV": -0.05, "rev-vdW-DF2_prefactor_over_the_top_at_300_°C_per_s": "3.5e+13", "log10_rate_constant_per_s": {"rev-vdW-DF2": [9.8, 10.6, 11.1], "r²SCAN+rVV10": [8.7, 9.6, 10.3], "optB88-vdW": [9.9, 10.6, 11.2], "RPBE": [10.8, 11.4, 11.8], "range": [2.1, 1.8, 1.5], "range_without_RPBE": [1.2, 1.0, 0.9]}}}, "in_rev-vdW-DF2": {"apart": {"CH3OH*": "O to 2 Mo", "F*": "F to 3 Mo", "CH3O*": "O to 3 Mo", "HF*": "F to 1 Mo"}, "along_the_path": {"before": {"eV_against_the_top_on_the_structures_mesh": -0.42, "parting_O5–H6_Å": 1.01, "forming_H6–F7_Å": 1.53, "bonded": "O to 2 Mo; F to 2 Mo"}, "top": {"eV_against_the_top_on_the_structures_mesh": 0.0, "parting_O5–H6_Å": 1.89, "forming_H6–F7_Å": 0.95, "bonded": "O to 3 Mo; F to 1 Mo"}, "after": {"eV_against_the_top_on_the_structures_mesh": -0.33, "parting_O5–H6_Å": 3.67, "forming_H6–F7_Å": 0.95, "bonded": "O to 3 Mo"}}, "at_the_top": {"bonds_to_the_slab_Å": {"O5–Mo(s)": [2.13, 2.15, 2.5], "F7–Mo(s)": [2.54]}, "own_bonds_Å": {"C1–H2": 1.1, "C1–H3": 1.1, "C1–H4": 1.1, "C1–O5": 1.47, "H6–F7": 0.95}, "bader_charge_e": -0.54, "bader_charges_e": {"C1": 0.38, "H2": 0.05, "H3": 0.07, "H4": 0.09, "O5": -1.11, "H6": 0.7, "F7": -0.71}, "work_function_eV": {"the_layer_alone": 5.59, "with_it": 5.38}, "wavenumbers_cm-1": "167i 113 129 157 162 180 246 258 330 393 488 883 1122 1138 1405 1425 1462 2944 3033 3065 3607", "to_the_nearest_spectators_Å": ["H4–F(l) 2.29", "F7–F(l) 2.60", "F7–F(l) 2.73"], "structure_Å": "C1 0.00 0.00 2.85; H2 0.99 0.00 3.34; H3 -0.69 -0.71 3.33; H4 -0.41 1.02 2.88; O5 0.17 -0.42 1.45; H6 1.27 -1.66 2.35; F7 1.87 -2.40 2.36; Mo(s) 1.55 0.36 0.00; Mo(s) -0.07 -2.38 -0.08; Mo(s) -1.16 0.30 -0.05; Mo(s) 2.58 -2.39 -0.08; F(l) -0.55 2.91 1.59; F(l) 4.13 -1.67 1.30; F(l) 2.02 -5.02 1.60"}}, "notes_on_the_results": {"doubts": ["In rev-vdW-DF2 1 of 5 starts of HF* didn't stay as they were. The lowest of those bonded to a spectator, or changed or pushed off one, 0.10 eV above the given state."]}, "run_times": ["a search for a fragment's layers with the learned potential PET-MAD (90 atoms): 5,253 s on 16 vCPUs (AMD EPYC).", "anneals by molecular dynamics, and relaxations with a learned potential, and not DFT (76 atoms): 202 s on one shared H100.", "relaxations with a learned potential, and not DFT (76 atoms): 2 s on one shared H100.", "rev-vdW-DF2 relaxation of a slab in our DFT code, 5 runs (76 atoms): 44 to 295 s each on 16 vCPUs (AMD EPYC, Intel Xeon).", "rev-vdW-DF2 single point on a slab in our DFT code, with a search for lower electronic states, 4 runs (76 to 83 atoms): 30 to 702 s each on 16 vCPUs (AMD EPYC, Intel Xeon).", "a search for a fragment's poses with the learned potential PET-MAD (70 atoms): 112 s on 16 vCPUs (AMD EPYC).", "a search for a step's saddles with the learned potential PET-MAD, 2 runs (71 to 83 atoms): 1,174 to 1,661 s each on 16 vCPUs (AMD EPYC, Intel Xeon).", "a search for a fragment's poses among spectators with the learned potential PET-MAD (82 atoms): 418 s on 16 vCPUs (Intel Xeon).", "rev-vdW-DF2 search for a saddle and its ends in our DFT code, with the learned potential PET-MAD choosing the steps (83 atoms): 2,089 s on 16 vCPUs (Intel Xeon).", "r²SCAN+rVV10 single point on a slab in our DFT code, with a search for lower electronic states, 2 runs (76 to 83 atoms): 131 to 186 s each on 16 vCPUs (AMD EPYC).", "optB88-vdW single point on a slab in our DFT code, with a search for lower electronic states, 2 runs (76 to 83 atoms): 52 to 98 s each on 16 vCPUs (AMD EPYC).", "RPBE single point on a slab in our DFT code, with a search for lower electronic states, 2 runs (76 to 83 atoms): 64 to 83 s each on 16 vCPUs (AMD EPYC, Intel Xeon).", "rev-vdW-DF2 force constants of an adsorbate by finite differences in our DFT code, 2 runs (83 atoms): 612 to 788 s each on 16 vCPUs (AMD EPYC, Intel Xeon)."]}